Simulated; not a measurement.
{"formula": "La4N3S", "space_group": "R-3m", "property": "relaxed structure and formation energy", "method": {"name": "r²SCAN", "program": "dft", "known_error": "On compounds other than oxides and halides in our tests, it missed measured formation enthalpies by 0.06 eV per atom and volumes by 1.6% on average. Its competing phases and elements may have used any of our builds. Put on one zero, their energies agreed within 0.13 meV per atom in nine of ten, but about one magnetic run in fifty ended in another state."}, "notes": ["A learned potential took the relaxation's first steps, and DFT finished it. No distortion of lower symmetry was looked for, except any that an order of spins or orbitals brings, so the crystal may be unstable against one.", "The hull is built from a list of measured and predicted phases of these elements, in the same method. Most of those were relaxed by a learned potential and then loosely by DFT, which in a few left the potential's cell as it was.", "The states at the Fermi level are averaged over about 0.1 eV.", "A label such as La1 counts that element's sites, in the structure's order.", "The formation energy is relative to double hcp La, N₂ molecules and orthorhombic S₈.", "Our list of phases has no other structure of this formula, so none was compared."], "structure": {"cell": {"a": 3.811, "c": 38.597}, "sites": [["La", "6c", 0, 0, 0.1146], ["La", "6c", 0, 0, 0.3711], ["N", "3a", 0, 0, 0], ["N", "6c", 0, 0, 0.2515], ["S", "3b", 0, 0, 0.5]], "relaxed_in": "r²SCAN", "before_relaxation": {"source": "a guess, made by putting other elements into another crystal's structure, and relaxing or resizing it with learned potentials", "space_group": "R-3m", "cell": {"a": 3.793, "c": 38.373}, "sites": [["La", "6c", 0, 0, 0.1145], ["La", "6c", 0, 0, 0.3713], ["N", "3a", 0, 0, 0], ["N", "6c", 0, 0, 0.2522], ["S", "3b", 0, 0, 0.5]]}}, "values": {"formation_energy_eV_per_atom": -1.776, "energy_above_hull_meV_per_atom": 0, "cohesive_energy_eV_per_atom": 5.91, "band_gap_eV": 0.0, "states_at_fermi_level_per_eV_per_atom": 0.19, "unenhanced_sommerfeld_coefficient_mJ_per_K2_per_mol_of_atoms": 0.44, "density_g_per_cm3": 6.46, "volume_Å3_per_atom": 20.23, "magnetic_order": "none", "dimensions_of_bonding": 3, "is_polar": false, "nearest_neighbours_Å": {"La–N": 2.54, "La–S": 2.98}, "neighbours": {"La1": "3 N at 2.54 Å, 3 S at 2.98 Å and 9 La (3 at 3.69 and 6 at 3.81 Å) [LaN₃S₃ octahedron, angles 79 to 97°]", "La2": "6 N (3 at 2.64 and 3 at 2.78 Å) and 12 La (3 at 3.65, 3 at 3.69 and 6 at 3.81 Å) [LaN₆ octahedron]", "N1": "6 La at 2.64 Å", "N2": "6 La (3 at 2.54 and 3 at 2.78 Å)", "S": "6 La at 2.98 Å"}, "lowest_mixture_of_other_formulas": [{"formula": "La3N2S", "space_group": "P-3m1", "share_of_atoms": 0.75, "formation_energy_eV_per_atom": -1.852, "structure_is_from": "OQMD"}, {"formula": "LaN", "space_group": "I4mm", "share_of_atoms": 0.25, "formation_energy_eV_per_atom": -1.531, "structure_is_from": "our own calculations"}], "energy_above_that_mixture_meV_per_atom": -4}, "notes_on_the_results": {"notes": ["Through its 3 N and 3 S, La1 shares edges with 12 La, and corners with 6 La (La–N/S–La 172 to 180°). Through its 6 N, La2 shares edges with 12 La, and corners with 6 La (La–N–La 172 to 180°).", "The LaN in the mixture lies 12 meV per atom below a measured form, which is in space group Fm-3m (COD 1537959).", "The relaxed crystal is itself among the listed phases, one built by analogy with a form of Y₄N₃S.", "No lower state came from starting with parallel spins."]}, "run_times": {"relaxation_and_ground_state": ["The learned potential PET-MAD, first guess at the structure, which DFT may not use (8 atoms): 15 s on 4 vCPUs (Intel Xeon).", "r²SCAN single point, 5 runs (8 atoms): from 11 s (100 k-points, spin-polarised) to 19 s (675 k-points) on 4 vCPUs (AMD EPYC), summing to 68 s.", "r²SCAN relaxation (8 atoms, 256 k-points, 6 steps): 25 s on 4 vCPUs (AMD EPYC).", "r²SCAN single point with band energies (8 atoms, 289 k-points, bands at 160 k-points): 11 s on 16 vCPUs (AMD EPYC).", "Together these used 10 vCPU-minutes."]}}